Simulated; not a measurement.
{"formula": "Mn3FeCl8", "space_group": "C2/m", "property": "one free layer's structure and bands, and the energy to peel it off the crystal", "method": {"name": "r²SCAN+U+rVV10 (U = 1.7 eV on Mn and 2.5 eV on Fe), with HSE06 for the gap that is marked so", "program": "dft", "known_error": "Layers with moments or a Hubbard U are all but untested against measurement, and in our tests of r²SCAN+rVV10 on others its exfoliation energies lay within the wide scatter of measurements for three crystals and 35% under the one measurement for a fourth, the gaps of 11 monolayers were on average a fifth narrower than tunnelling spectra give on a substrate (which itself narrows them), and the ionisation energies of three dichalcogenides were within 0.15 eV of the usual values on a substrate, so that with the narrow gaps their affinities came out 0.4 to 0.6 eV too large, while wide-gap BN's ionisation energy was 1.5 eV too small. Those tests were all without HSE06."}, "notes": ["Here k is in the reciprocal vectors of the layer's cell.", "The layer's gap and levels depend on the Hubbard U, and on the program: in our tests on three such layers, two programs' gaps differed by 0.03 to 0.5 eV.", "The layer's values leave out spin–orbit coupling.", "The free layer keeps the order of spins that it has within the crystal, though the crystal as a whole is antiferromagnetic, and no other was tried.", "The shortest contact between the crystal's layers is Cl–Cl.", "The layer was relaxed with about 14 Å of vacuum between its images, keeping its symmetry, and wasn't tested for distortions or unstable vibrations. Its cell is converged to about 0.3% by its stress, with any steps made between relaxations in fixed cells.", "The space group and the ground state are the bulk crystal's, as are the sizes of the errors in the later notes, though their warnings about the method hold for the layer too.", "The remaining notes are on the crystal's structure and ground state.", "In our tests on five chlorides and bromides, the gap in r²SCAN with a U was up to 1.5 eV too narrow.", "r²SCAN+U+rVV10 can choose the wrong magnetic order, or give one to a crystal that really has none.", "With a U, an order of the d orbitals can distort a crystal far more than it really does."], "caution": "Some of these results are doubtful; see the notes after them.", "values": {"exfoliation_energy_meV_per_Å2": 12.6, "exfoliation_energy_meV_per_atom": 49, "layer_band_gap_eV": 3.09, "layer_gap_is_direct": null, "layer_least_direct_gap_within_one_spin_eV": 3.11, "layer_least_direct_gap_at": "k = (0, 0.5)", "layer_band_gap_hse06_eV": 3.63, "layer_ionisation_energy_eV": 7.24, "layer_electron_affinity_eV": 4.15, "layer_magnetic_order": "ferromagnetic", "layer_net_moment_μB_per_formula_unit": 19.0, "layer_thickness_between_outermost_nuclei_Å": 2.8, "layer_strain_when_freed_percent": 0.0, "layer_spacing_in_the_crystal_Å": 5.82, "shortest_contact_between_layers_Å": 3.68}, "structure": {"free_layer": {"layer_group_in_its_standard_setting": "c2/m11", "cell": {"a": 7.31, "b": 7.341, "gamma": 119.86}, "columns": ["element", "x", "y", "height_Å", "moment_within_its_sphere_μB"], "atoms": [["Mn", 0.0, 0.0, 0.0, 4.5], ["Mn", 0.0, 0.5, 0.0, 4.5], ["Mn", 0.5, 0.5, 0.0, 4.5], ["Fe", 0.5, 0.0, 0.0, 3.64], ["Cl", 0.1659, 0.3317, -1.402, 0.08], ["Cl", 0.1734, 0.8363, -1.391, 0.08], ["Cl", 0.6629, 0.8363, -1.391, 0.08], ["Cl", 0.6655, 0.3309, -1.385, 0.08], ["Cl", 0.3345, 0.6691, 1.385, 0.08], ["Cl", 0.3371, 0.1637, 1.391, 0.08], ["Cl", 0.8266, 0.1637, 1.391, 0.08], ["Cl", 0.8341, 0.6683, 1.402, 0.08]], "relaxed_in": "r²SCAN+U+rVV10 (U = 1.7 eV on Mn and 2.5 eV on Fe)"}, "bulk_crystal": {"cell": {"a": 12.399, "b": 7.31, "c": 7.191, "beta": 123.81}, "sites": [["Mn", "2a", 0, 0, 0], ["Mn", "4f", 0.25, 0.25, 0.5], ["Fe", "2b", 0, 0.5, 0], ["Cl", "4i", 0.2453, 0, 0.2512], ["Cl", "4i", 0.2557, 0, 0.749], ["Cl", "8j", 0.0027, 0.2554, 0.244]], "relaxed_in": "r²SCAN+U+rVV10 (U = 1.7 eV on Mn and 2.5 eV on Fe)", "starting_structure": "a calculated one from the Alexandria database"}}, "ground_state": {"method": "r²SCAN+U+rVV10", "program": "dft", "energy_above_hull_meV_per_atom": 1, "magnetic_order": "antiferromagnetic"}, "notes_on_the_results": {"notes": ["The layer's gap comes out indirect, with its valence top at k = (0, 0.5) and its conduction bottom at Γ, but by under 0.1 eV, too little for the method to settle.", "In HSE06, by the DFT code, at the same positions and without spin–orbit coupling, the layer's gap is 3.63 eV. The crystal's gap in HSE06 is 3.63 eV.", "Its electrons with a Hubbard U keep the orbitals that they fill in the crystal.", "The remaining notes are on the crystal's structure and ground state.", "The crystal's structure is within 0.1 Å of space group R-3m.", "The crystal's relaxation began in space group R-3m with 12 atoms in the primitive cell, and didn't keep that symmetry."]}, "run_times": {"this_property": ["r²SCAN+U+rVV10 single point, 7 runs (24 atoms, 48 k-points, spin-polarised): 42 s to 2.3 min each on 16 vCPUs, summing to 8.7 min.", "r²SCAN+U+rVV10 single point, 2 runs (12 atoms, 16 k-points, spin-polarised, cell with vacuum): 67 to 73 s each on 4 vCPUs (Intel Xeon).", "r²SCAN+U+rVV10 relaxation in a fixed cell, 3 runs (12 atoms, 16 k-points, spin-polarised, cell with vacuum, 3 steps): 23 to 27 s each on 16 vCPUs (Intel Xeon), summing to 74 s.", "r²SCAN+U+rVV10 single point with band energies, 2 runs (12 atoms, 16 k-points, spin-polarised, cell with vacuum): 23 s (bands at 12 k-points) and 52 s (bands at 33 k-points) on 16 vCPUs (Intel Xeon).", "HSE06 single point with band energies, 2 runs (spin-polarised): 67 s (24 atoms, 15 k-points, bands at 3 k-points) and 75 s (12 atoms, 9 k-points, bands at 2 k-points, cell with vacuum) on 16 vCPUs (Intel Xeon).", "Together these used 3.8 vCPU-hours."]}}